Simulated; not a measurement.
{"formula": "Sc12Cu6In", "space_group": "Im-3", "property": "Bader charges", "method": {"name": "r²SCAN, with Bader's analysis of the density", "program": "our DFT code", "known_error": "In our tests on over 100 crystals, our DFT code's and VASP's mean charges of an element differed by 0.01 e in the median, and by about 0.3 e at most, in perchlorates, where our DFT code's match a calculation with all the electrons."}, "notes": ["A Bader charge is not an oxidation state: in a salt it's usually smaller, and in an alloy it also counts how the atoms share the space.", "Our own script averages the atoms' charges, and gives any maximum of the density on a bond between two like atoms of a non-metal or metalloid to those atoms.", "Electrons between the atoms, as in an electride, count as an atom's unless the density has a maximum there."], "structure": {"cell": {"a": 9.149}, "sites": [["Sc", "24g", 0, 0.1898, 0.2935], ["Cu", "12e", 0.1291, 0, 0.5], ["In", "2a", 0, 0, 0]], "relaxed_in": "r²SCAN", "starting_structure": "a calculated one from the Alexandria database"}, "values": {"mean_charges_e": {"Sc": 1.25, "Cu": -1.88, "In": -2.77}, "mean_basin_volumes_Å3": {"Sc": 14.8, "Cu": 25.6, "In": 43.1}, "electrons_outside_the_atoms_per_formula_unit": 0.91}, "ground_state": {"method": "r²SCAN", "program": "our DFT code", "energy_above_hull_meV_per_atom": 31, "magnetic_order": "none"}, "notes_on_the_results": {"notes": ["The density has maxima away from the nuclei, whose 0.91 electrons per formula unit belong to no atom.", "The basins leave out 2% of the cell, where the density is under 0.001 electrons per bohr³ or belongs to no atom."]}, "run_times": {"this_property": ["Our DFT code, r²SCAN single point with Bader charges (19 atoms, 256 k-points): 1.8 min on 4 vCPUs (Intel Xeon)."]}}